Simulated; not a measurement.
{"formula": "Cs2NaLi2I5", "space_group": "C2/m", "property": "refractive index and optical absorption", "method": {"name": "r²SCAN with spin–orbit coupling, by independent particles, with the shift that would give HSE06's gap without the coupling, and without excitons, local fields or phonons", "program": "dft", "known_error": "In our tests it missed 15 measured gaps of compounds of Tl, Pb or Bi by 0.4 eV on average, mostly too low, and eight refractive indices were 4% too high."}, "notes": ["Each transition is smeared by 0.1 eV, which limits how well an onset is placed.", "The onsets rest on HSE06's gap, which is too narrow in such halides, and leave out excitons, which lower a real edge and so take back part of that error. In our tests on five, that gap lay from 1.5 eV under the measured edge of absorption to 0.3 above it.", "The remaining notes are on the crystal's structure and ground state.", "The gap of a halide in r²SCAN+rVV10 is typically 25 to 35% too narrow, by our tests.", "With spin–orbit coupling a gap in r²SCAN+rVV10 is usually too narrow, so it needn't be nearer the real one than the gap without."], "structure": {"cell": {"a": 16.602, "b": 4.737, "c": 11.039, "beta": 116.12}, "sites": [["Cs", "4i", 0.185, 0, 0.7231], ["Na", "2a", 0, 0, 0], ["Li", "4i", 0.4487, 0, 0.7031], ["I", "2d", 0, 0.5, 0.5], ["I", "4i", 0.1438, 0, 0.3174], ["I", "4i", 0.3929, 0, 0.0653]], "relaxed_in": "r²SCAN+rVV10", "starting_structure": "a calculated one, made by putting other elements into a structure from the Materials Project or the Crystallography Open Database and relaxing it with the learned potential PET-OMat"}, "values": {"refractive_index_at_long_wavelengths": 1.81, "electronic_permittivity": 3.29, "refractive_index_at_589_nm": 1.86, "birefringence_at_long_wavelengths": 0.007, "birefringence_at_589_nm": 0.008, "abbe_number": 26, "onset_of_direct_absorption_at_1_per_μm_eV": 4.8, "onset_above_band_gap_eV": 0.09, "onset_of_direct_absorption_at_10_per_μm_eV": 5.68, "direct_absorption_at_589_nm_per_μm": 0, "efficiency_of_an_ideal_solar_cell_0.5_μm_thick_by_direct_absorption_percent": 0.0}, "ground_state": {"method": "r²SCAN+rVV10", "program": "dft", "energy_above_hull_meV_per_atom": 0, "magnetic_order": "none"}, "notes_on_the_results": {"notes": ["Every transition is moved up by 0.31 eV, which without the coupling would make the least direct gap 4.99 eV, as in HSE06. The coupling narrows r²SCAN's least direct gap by 0.28 eV, to 4.40 eV, which the shift makes 4.71 eV. It narrows r²SCAN's band gap by 0.28 eV, and the same change turns the 4.99 eV in HSE06 into 4.71 eV.", "Some polarisation reaches 1 per μm at 4.76 eV, and at 4.85 eV all of them do, a spread of 0.09 eV. The first polarisation lies at 4° from c and the last along b, 90° apart.", "Up to 12 eV, the mean ε₂, smoothed by 0.1 eV, has a peak of 5.8 at 7.1 eV.", "Without the coupling, by the same functional and shift, absorption would reach 1 per μm at 5.08 eV, which is 0.09 eV above its band gap of 4.99 eV; the spread between polarisations would be 0.16 eV; the index at 589 nm would be 1.85; the Abbe number would be 26.9; a film's efficiency would be 0.0%."]}, "run_times": {"this_property": ["r²SCAN single point, 2 runs (10 atoms): 8 s (30 k-points) and 12 s (108 k-points) on 4 vCPUs.", "r²SCAN single point with band energies (10 atoms, 30 k-points, bands at 63 k-points): 7 s on 16 vCPUs (AMD EPYC).", "r²SCAN single point with band energies (10 atoms, 30 k-points, bands at 5 k-points): 9 s on 4 vCPUs (AMD EPYC).", "HSE06 single point with band energies (10 atoms, 16 k-points, bands at 3 k-points): 12 s on 16 vCPUs (AMD EPYC).", "r²SCAN+SOC single point with band energies (10 atoms, 30 k-points, with a search for the band edges over many further k-points): 13 s on 16 vCPUs (AMD EPYC).", "r²SCAN+SOC single point with independent-particle optics (10 atoms, 108 k-points, 864-point k-mesh for the optics, 250 bands): 6.0 min on 16 vCPUs (AMD EPYC).", "r²SCAN single point with independent-particle optics (10 atoms, 108 k-points, 864-point k-mesh for the optics, 125 bands): 64 s on 16 vCPUs (Intel Xeon).", "r²SCAN single point with independent-particle optics (10 atoms, 48 k-points, 12-point k-mesh for the optics, 125 bands, k·p interpolation between the k-points): 59 s on 4 vCPUs (AMD EPYC).", "Together these used 2.1 vCPU-hours."]}}